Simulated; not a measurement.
{"formula": "Zr5SnSb3", "space_group": "P6_3/mcm", "property": "Mössbauer parameters", "of": {"nucleus": "121Sb"}, "method": {"name": "r²SCAN", "program": "dft", "known_error": "In our tests its isomer shifts missed 16 measured ones by 0.5 mm/s on average, and its quadrupole couplings missed 83 measured ones of various elements, three of them Sb's, by 10% in the median."}, "notes": ["The parameters are for atoms at rest. Velocities are for the γ ray of 37.13 keV. The coupling is eQVzz, for the ground level's tabulated quadrupole moment Q of −543 mb (Stone, IAEA, INDC(NDS)-0833, 2021).", "The isomer shift is against InSb, from the density at the nucleus by a straight line that is fitted to the measured shifts of 16 sites. In our tests that line put InSb itself at +0.47 mm/s, and not at zero. How well it ranks similar crystals hasn't been tested.", "Spin–orbit coupling is left out, which can move the gradients at and beside Sn and Sb. In our tests it moved some heavy elements' by next to nothing, and Bi's in Bi₂Se₃ by over half."], "values": {"sites": {"Sb": {"isomer_shift_mm_per_s": 1.85, "quadrupole_coupling_mm_per_s": -0.89, "Vzz_1e21_V_per_m2": 2.04, "asymmetry": 0.12, "Vzz_axis": "along c"}}}, "structure": {"cell": {"a": 8.817, "c": 5.913}, "sites": [["Zr", "4d", "1/3", "2/3", 0], ["Zr", "6g", 0.2813, 0, 0.25], ["Sn", "2b", 0, 0, 0], ["Sb", "6g", 0.612, 0, 0.25]], "relaxed_in": "r²SCAN", "starting_structure": "a calculated one from the Open Quantum Materials Database"}, "ground_state": {"method": "r²SCAN", "program": "dft", "energy_above_hull_meV_per_atom": 33, "magnetic_order": "none"}, "notes_on_the_results": {"notes": ["By Löwdin's projections, Sb's valence shell holds 1.49 s and 3.65 p electrons, of which the p orbital along the axis of Vzz holds 1.21 electrons, and the two across it 1.22 each on average. These counts move charge from anions to cations, so they compare only between sites with like neighbours, and to about 0.03 electron. In our tests an imbalance of under 0.2 electron followed the gradient poorly. In a few test crystals an s electron was worth about −19 mm/s of shift, and a p electron +1."]}, "run_times": {"this_property": ["r²SCAN single point with electric field gradients, 2 runs (18 atoms): 13 s (324 k-points) and 16 s (704 k-points) on 16 vCPUs (AMD EPYC).", "r²SCAN single point (18 atoms, 324 k-points): 17 s on 16 vCPUs (AMD EPYC).", "Together these used 12 vCPU-minutes."]}}